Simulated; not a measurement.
{"formula": "SrBi2O6", "space_group": "P-31m", "property": "relaxed structure and ground state", "method": {"name": "vdW-DF-cx", "program": "VASP 6.6.1", "in_general": "The crystal is relaxed with density functional theory in VASP, a plane-wave PAW code, using vdW-DF-cx, a nonlocal van der Waals functional, with spin. DFT starts from a learned potential's guess (PET-MAD or PET-OMat) where that lies near the starting structure, and from the starting structure too where the guess goes far. A few collinear magnetic orders are tried wherever a moment survives, and the relaxation keeps the starting symmetry unless such an order lowers it. All this is at 0 K, for perfectly ordered crystals, without zero-point energy, spin–orbit coupling or a Hubbard U. VASP gives the energies, forces and stresses, and our own optimiser moves the atoms and the cell, with the stress corrected for the finite cutoff."}, "structure": {"cell": {"a": 5.595, "c": 5.338}, "sites": [["Sr", "1a", 0, 0, 0], ["Bi", "2d", "1/3", "2/3", 0.5], ["O", "6k", 0.3701, 0, 0.2786]], "relaxed_in": "vdW-DF-cx", "starting_structure": "a measured one from the Crystallography Open Database", "before_relaxation": {"space_group": "P-31m", "cell": {"a": 5.541, "c": 5.34}, "sites": [["Sr", "1a", 0, 0, 0], ["Bi", "2d", "1/3", "2/3", 0.5], ["O", "6k", 0.3722, 0, 0.2764]]}}, "values": {"volume_Å3_per_atom": 16.08, "density_g_per_cm3": 6.9, "formation_energy_eV_per_atom": -1.449, "band_gap_eV": 1.27, "least_direct_gap_eV": 1.54, "magnetic_order": "none"}, "measured": ["Measured at an unlisted temperature: a = 5.541 Å and c = 5.340 Å (Kumada et al., Journal of Asian Ceramic Societies 2, 150, 2014; COD 1544910). The relaxed volume is 1.9% larger. In the measured cell, the relaxed fractional coordinates put every atom within 0.02 Å of its measured place."], "notes_on_the_results": {"notes": ["Relaxed SrBi₂O₆: space group P-31m, 9 atoms in the primitive cell, 16.08 Å³ per atom, 6.90 g/cm³", "Neighbours: Sr has 6 O at 2.55 Å [SrO₆ octahedron]. Bi has 6 O at 2.13 Å [BiO₆ octahedron, angles 81 to 95°]. O has 2 Bi at 2.13 Å (99° apart) and 1 Sr at 2.55 Å. The shortest Bi–Bi distance is 3.23 Å.", "Formation energy: −1.449 eV per atom, from fcc Sr (space group Fm-3m), rhombohedral Bi (space group R-3m) and O₂ molecules.", "Magnetism: no moments survive from a start with parallel spins.", "Band gap (vdW-DF-cx): 1.27 eV, indirect, from a point near k = (0.34, 0.33, 0.25) to Γ. The least direct gap is 1.54 eV, at Γ. Here k is in the reciprocal axes of the conventional cell."]}, "run_times": {"this_calculation": ["VASP, vdW-DF-cx single point, 2 runs (9 atoms): 47 s (150 k-points) and 58 s (4×4×4 k-mesh, spin-polarised, light settings) on 16 vCPUs (Intel Xeon).", "The learned potential PET-OMat, finite-difference Hessian to precondition DFT's relaxation (9 atoms): 14 s on 4 vCPUs (AMD EPYC).", "VASP, vdW-DF-cx relaxation (9 atoms, 4×4×4 k-mesh, 4 steps): 1.7 min on 16 vCPUs (Intel Xeon).", "VASP, vdW-DF-cx single point with band energies (9 atoms, 80 k-points, bands at 81 k-points): 78 s on 16 vCPUs (Intel Xeon).", "Together these used 77 vCPU-minutes."]}}